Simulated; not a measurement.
{"formula": "CeIn2GaI6", "space_group": "R3", "property": "effective masses", "method": {"name": "r²SCAN+U without spin–orbit coupling or phonons, as the bare bands' conductivity masses, averaged over each edge's carriers at 300 K", "program": "The DFT code and BoltzTraP2 26.3.1", "known_error": "We have no test on magnets or on bands as narrow as its electrons', whose masses depend strongly on the functional and the U, and whose real carriers often hop as small polarons."}, "notes": ["A carrier's mass is the harmonic mean over directions.", "The distance to the next band is the least at one k-point, among the states within 0.1 eV of the edge.", "A density-of-states mass is that of one band with both spins which would hold as many carriers.", "Spin–orbit coupling on its heavy atoms can change the masses markedly.", "The moments are held in their order, which a real crystal may have lost at 300 K. Another order, even of nearly the same energy, can halve or double a heavy mass.", "These masses can depend strongly on the U, and with the same U two codes differed by a quarter in one of our tests. Real carriers in such a crystal may hop as small polarons, which are left out.", "Coordinates of k are in the reciprocal axes of the conventional cell.", "The remaining notes are on the crystal's structure and ground state.", "In our tests on UO₂, CeO₂ and CeF₃, the gap in r²SCAN+U was about 1 to 3 eV too narrow (against the measured gaps in Chen and Kaltsoyannis, J. Phys. Chem. C 126, 11426, 2022; Lukens et al., Chemical Science, 2023; and Itoh et al., Journal of Luminescence, 2009).", "r²SCAN+U can choose the wrong magnetic order, or give one to a crystal that really has none."], "caution": "Some of these results are doubtful; see the notes after them.", "values": {"electron_mass_mₑ": 36, "electron_masses_by_direction_mₑ": {"in the ab plane": 37, "along c": 34}, "electron_density_of_states_mass_mₑ": 17, "effective_density_of_conduction_states_at_300_K_per_cm3": 1.8e+21, "conduction_bottom_at": "zone-boundary point k = (0, 0.5, 1)", "distance_to_the_next_conduction_band_of_its_spin_eV": 0.0, "distance_to_the_conduction_bottom_of_the_other_spin_eV": 0.89, "hole_mass_mₑ": 1.2, "hole_masses_by_direction_mₑ": {"in the ab plane": 0.87, "along c": 3.4}, "hole_density_of_states_mass_mₑ": 0.98, "effective_density_of_valence_states_at_300_K_per_cm3": 2.4e+19, "valence_top_at": "zone-boundary point k = (0, 0, 1.5)", "distance_to_the_next_valence_band_of_its_spin_eV": 0.17, "distance_to_the_valence_top_of_the_other_spin_eV": 0.01}, "structure": {"cell": {"a": 8.554, "c": 21.732}, "sites": [["Ce", "3a", 0, 0, 0], ["In", "3a", 0, 0, 0.2016], ["In", "3a", 0, 0, 0.6943], ["Ga", "3a", 0, 0, 0.4949], ["I", "9b", 0.0036, 0.3945, 0.2564], ["I", "9b", 0.0272, 0.6336, 0.7571]], "relaxed_in": "r²SCAN+U (U = 1 eV on Ce)", "starting_structure": "a calculated one from the Alexandria database"}, "ground_state": {"method": "r²SCAN+U", "program": "dft", "energy_above_hull_meV_per_atom": 64, "magnetic_order": "ferromagnetic", "kind_of_order_is_decided_in_this_method": false}, "notes_on_the_results": {"notes": ["HSE06 puts the conduction bottom at zone-boundary point k = (0.5, 0, 0.5), so the electrons' masses may differ from these.", "The gap of these bands, 1.72 eV, is well under HSE06's, 3.00, so their edges may be other states than the real ones, or have other shapes.", "The conduction band may be cerium's 4f, which r²SCAN misplaces.", "The remaining notes are on the crystal's structure and ground state.", "The magnetic order is undecided, since the lowest states are too close to rank with confidence. The spins lie 8.6 Å or more apart and hardly couple, so they would be paramagnetic at all but the lowest temperatures."]}, "run_times": {"this_property": ["r²SCAN+U single point with band energies, 5 runs (10 atoms, 128 k-points, spin-polarised): from 70 s (bands at 23 k-points) to 10 min (bands at 320 k-points) on 16 vCPUs (Intel Xeon), summing to 26 min.", "BoltzTraP2, band interpolation and Boltzmann transport (10 atoms, 8 bands, 252 irreducible k-points): 4 s on 4 vCPUs (AMD EPYC).", "Together these used 6.9 vCPU-hours."]}}